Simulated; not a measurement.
{"subject": "A step of wet etching: the Si–Si bond of SiH₂(OH)–SiH₂OH, attacked in water by H₂O₂, as an oxidant, with 3 further water molecules", "context": "The cluster is a free molecule that stands for one site of silicon, with no lattice to hold it. The etchant is met in peroxide baths. Clusters and etchants are crossed systematically, so this needn't be a workable etch, and one step's rate isn't a film's etch rate.", "cluster_smiles": "O[SiH2:1][SiH2:2]O", "etchant_smiles": "[OH:3][OH:4]", "numbered_atoms": "1 is the centre, 2 leaves it, and 3 or an atom like it attacks, and parts from 4. Protons on N, O, S and halogens are free to move, so the names are of the starting forms.", "total_charge": 0, "method": {"search": "A learned potential (OrbMol-v2), with a correction for the solvent that we fitted to DFT, searched at random for the complexes, intermediates and saddles, with protons passing directly or by way of the other molecules. It kept only paths on which the named etchant breaks the named bond, though a water may bind the centre too, and which leave the cluster's other bonds whole. So an attack by another of the molecules, on another bond or on a capping group may be faster. Most of that search ran on a quicker network that we taught to copy the potential, which then refined the lowest. All structures are closed shells, so no path by way of radicals, or of the solid's own electrons and holes, was searched.", "structures_and_vibrations": "B3LYP-D4 in PySCF, in a C-PCM continuum of water with SMD's radii (but at least 2 Å for metals), then converged the lowest candidates, followed each saddle downhill to both its ends by relaxations in short steps, and gave the vibrations, by differences of its forces. Its basis is def2-SVP on H to F, and def2-TZVP on heavier atoms without the main groups' f functions, with diffuse functions on N, chalcogens and halogens. Every structure, vibration and energy here is from DFT or beyond. ", "energies": "Final energies are single points by PySCF, in the def2-TZVPD basis with density fitting, in SMD's continuum of water at 25 °C, with SMD18's radii for Br and I and at least 2 Å for each metal. Elements past Kr have def2's scalar-relativistic core potentials, and there is no other relativity, no spin–orbit coupling and no counterpoise correction. The second continuum is C-PCM, with 1.2 times the van der Waals radii (1.32 Å for H, and at least 2.4 Å for metals) and no surface tensions. The values in a vacuum are on the same structures. There most ions with two or more negative charges don't bind their last electrons, which only the basis holds in. CCSD(T) is a composite estimate of its basis limit in a vacuum, with ωB97M-V's solvation energy added: Hartree–Fock in quadruple zeta, MP2's correlation extrapolated from triple and quadruple zeta (both by PySCF), and Psi4's DLPNO-CCSD(T) less its local MP2 in triple zeta, with its normal cut-offs, but for a tight one on pairs and looser ones on triples. The bases are jun-cc-pV(n+d)Z for H, B to F and Al to Cl, cc-pwCVnZ for the d block, and aug-cc-pwCVnZ less its highest diffuse shell for the heavier p block, with core potentials from Cu on. The d block's outer cores and the heavier p block's d shells are correlated, and other cores are frozen. On 14 small reactions of ours, the local approximation was 0.014 eV (0.6% of their mean size) from canonical CCSD(T) on average, and at most 0.04 eV (3%), and bound every complex a little too weakly.", "charges_and_bond_orders": "Charges, Wiberg's bond orders (both in intrinsic atomic orbitals) and frontier levels are ωB97M-V's in SMD. Atoms are numbered by their lines in that point's own structure, and angles are in degrees.", "free_energies": "A free energy adds to each method's energy the zero-point and thermal terms of a rigid rotor and harmonic oscillator, with Grimme's free-rotor entropy for soft modes, at 1 mol/L. Each state is the lowest arrangement that was found for it, with no symmetry number or entropy of conformers, so values are for one bond. Changes of conformer and of hydrogen bonds, the moves of protons away from an intermediate's centre or within the reactants' and products' complexes, and a metal's uptake of water are all taken to be fast.", "barriers_and_rates": "The barrier is the largest rise in free energy along the path, from the separate reactants, their complex, or any intermediate that is reached before that rise's top. B3LYP-D4, with estimated thermal terms, judges which minima off the path are so reached. But where such a minimum seemed deep enough to raise the barrier, and its way in lay within about 30 kJ/mol of that top, ωB97M-V at 25 °C settles it for all methods. Every method's barrier is along the path that is lowest by ωB97M-V, which needn't be its own lowest. Rates are Eyring's, with no tunnelling or recrossing. The continuum is that of pure water at 25 °C at every temperature, which is a rough stand-in for a hot or concentrated bath, and its own entropy is counted in the energy. Bringing molecules together costs a gas's entropy here, so a barrier from the separate reactants probably grows too fast with temperature, by roughly 15 kJ/mol in 100 K, and these rates give no reliable activation energy."}, "known_errors": "These calculations missed their check against measurements, in every method. On 31 measured rates of molecules in water, ωB97M-V's barriers are 13 kJ/mol (17%) off on average, which is over a hundredfold in rate. It orders 49 of 53 clearly different pairs of molecules' rates rightly, but its differences are about as far off as the measured ones are large. Against 19 etch rates of Si, Ge and their compounds, each taken as one site's barrier, it's 27 kJ/mol (30%) off, and orders only 16 of 21 clear pairs rightly, so it doesn't predict selectivities. Its 22 activation energies are 30 kJ/mol (51%) too low on average. No molecule tested an oxidation, fluoride's attack on Si, or any bond of Si or Ge but Si–O, and nothing tested HfO₂, ZrO₂, a low-k film or any III–V compound but AlN. For Si–Si and Si–H bonds, ωB97M-V's barriers are 4 kJ/mol (5%) off on average against five etch rates of silicon, in baths with no oxidant. In our oxidations by peroxides, ωB97M-V is on average 14 kJ/mol (about 12% of the barrier) above CCSD(T) at 100 highest saddles whose O–O is over 1.7 Å, by up to 49, but on average level with it at 292 shorter ones. So a barrier with a long O–O is probably too high, and its choice between two mechanisms with unlike O–O lengths is unreliable. The products' complex is the lowest oxidised form that was found, which may lie further steps beyond the last saddle. In our own tests, three new searches in place of the one, with an earlier and less thorough way of following them up, moved 102 barriers by 4 kJ/mol (6%) on average, 13 of them by over 10, and by at most 26. Converging and vibrating the structures again in a triple-zeta basis on every atom moved 21 smaller cases' barriers by 1.2 kJ/mol (1.4%) on average, and by at most 4. The forces leave out the grid's response. Adding it, on a finer grid, moved 34 structures' free energies by 0.3 kJ/mol on average (0.4% of a typical barrier), and by at most 3.", "separate_reactants": {"about": "The zero of every level is the cluster alone at 1 mol/L, and the etchant together with its waters at 1 mol/L, each in the continuum.", "cluster": {"centre": "Si2", "centre's_charge": 0.86, "centre's_neighbours": [{"atoms": "Si2–Si3", "group": "SiH₂(O), which leaves", "length_ang": 2.352, "bond_order": 0.94, "charge": 0.82}, {"atoms": "Si2–O1", "group": "OH", "length_ang": 1.669, "bond_order": 0.75, "charge": -0.91, "hydrogen_bonds_accepted": 0, "angle_from_the_leaving_atom": 112}, {"atoms": "Si2–H6", "group": "H", "length_ang": 1.483, "bond_order": 0.93, "charge": -0.15, "angle_from_the_leaving_atom": 111}, {"atoms": "Si2–H7", "group": "H", "length_ang": 1.49, "bond_order": 0.9, "charge": -0.18, "angle_from_the_leaving_atom": 109}], "highest_filled_eV": -9.761, "lowest_empty_eV": 0.737}, "etchant_with_its_waters": {"molecules": "H₂O₂ + 3 H₂O", "highest_filled_eV": -10.452}}, "mechanism": "oxidation in several steps", "lowest_path_found": [{"point": "the reactants' complex", "molecules": "Si₂H₆O₂ + H₂O₂ + 3 H₂O", "free_energy_at_25_C_kJ_per_mol": {"ωB97M-V": 18.6, "PBE0-D3(BJ)": 10.1, "r²SCAN-D4": 8.2, "LC-ωPBE-D3(BJ)": 19.2, "CCSD(T)": 22.8, "ωB97M-V in C-PCM": 16.0}, "energy_without_thermal_terms_by_ωB97M-V_kJ_per_mol": -47.4, "centre": "Si2", "centre's_charge": 0.81, "centre's_neighbours": [{"atoms": "Si2–Si3", "group": "SiH₂(O), which leaves", "length_ang": 2.363, "bond_order": 0.92, "charge": 0.81}, {"atoms": "Si2–O1", "group": "OH", "length_ang": 1.67, "bond_order": 0.74, "charge": -0.9, "hydrogen_bonds_accepted": 1, "angle_from_the_leaving_atom": 110}, {"atoms": "Si2–H11", "group": "H", "length_ang": 1.489, "bond_order": 0.91, "charge": -0.17, "angle_from_the_leaving_atom": 111}, {"atoms": "Si2–H12", "group": "H", "length_ang": 1.485, "bond_order": 0.93, "charge": -0.15, "angle_from_the_leaving_atom": 111}]}, {"point": "saddle 1", "what": "Between the two ends of its descents, Si2–O6 forms, H15 moves from O8 to O4, H21 moves from O9 to O8 and H23 moves from O6 to O9.", "unstable_mode_per_cm": "500i", "that_mode_mostly_changes": ["O8–H15", "O4–H15"], "free_energy_at_25_C_kJ_per_mol": {"ωB97M-V": 81.7, "PBE0-D3(BJ)": 72.7, "r²SCAN-D4": 63.6, "LC-ωPBE-D3(BJ)": 80.8, "CCSD(T)": 96.8, "ωB97M-V in C-PCM": 81.3}, "energy_without_thermal_terms_by_ωB97M-V_kJ_per_mol": 23.8, "note": "By ωB97M-V, with the thermal terms, it lies under a neighbouring minimum, and so is no barrier from that side.", "centre": "Si2", "centre's_charge": 0.87, "centre's_neighbours": [{"atoms": "Si2–Si3", "group": "SiH₂(O), which leaves", "length_ang": 2.362, "bond_order": 0.91, "charge": 0.71}, {"atoms": "Si2–O1", "group": "OH", "length_ang": 1.811, "bond_order": 0.5, "charge": -0.91, "hydrogen_bonds_accepted": 1, "angle_from_the_leaving_atom": 93}, {"atoms": "Si2–O6", "group": "O(O)", "length_ang": 1.882, "bond_order": 0.44, "charge": -0.54, "hydrogen_bonds_accepted": 1, "angle_from_the_leaving_atom": 92}, {"atoms": "Si2–H11", "group": "H", "length_ang": 1.492, "bond_order": 0.89, "charge": -0.2, "angle_from_the_leaving_atom": 118}, {"atoms": "Si2–H12", "group": "H", "length_ang": 1.494, "bond_order": 0.87, "charge": -0.2, "angle_from_the_leaving_atom": 117}], "other_changing_bonds": [{"atoms": "O4–H15", "length_ang": 1.167, "bond_order": 0.46}, {"atoms": "O8–H15", "length_ang": 1.257, "bond_order": 0.37}, {"atoms": "O9–H21", "length_ang": 1.592, "bond_order": 0.16}]}, {"point": "intermediate 1", "what": "an adduct", "molecules": "Si₂H₈O₄ + 3 H₂O", "free_energy_at_25_C_kJ_per_mol": {"ωB97M-V": 82.9, "PBE0-D3(BJ)": 75.5, "r²SCAN-D4": 67.5, "LC-ωPBE-D3(BJ)": 83.3, "CCSD(T)": 96.8, "ωB97M-V in C-PCM": 81.0}, "energy_without_thermal_terms_by_ωB97M-V_kJ_per_mol": 22.1, "centre": "Si2", "centre's_charge": 0.88, "centre's_neighbours": [{"atoms": "Si2–Si3", "group": "SiH₂(O), which leaves", "length_ang": 2.364, "bond_order": 0.9, "charge": 0.7}, {"atoms": "Si2–O1", "group": "OH", "length_ang": 1.812, "bond_order": 0.5, "charge": -0.91, "hydrogen_bonds_accepted": 1, "angle_from_the_leaving_atom": 93}, {"atoms": "Si2–O6", "group": "O(O)", "length_ang": 1.875, "bond_order": 0.44, "charge": -0.54, "hydrogen_bonds_accepted": 1, "angle_from_the_leaving_atom": 92}, {"atoms": "Si2–H11", "group": "H", "length_ang": 1.492, "bond_order": 0.89, "charge": -0.2, "angle_from_the_leaving_atom": 117}, {"atoms": "Si2–H12", "group": "H", "length_ang": 1.493, "bond_order": 0.87, "charge": -0.2, "angle_from_the_leaving_atom": 117}]}, {"point": "saddle 2", "what": "Between the two ends of its descents, H18 moves from O7 to O1 and H19 moves from O4 to O7.", "unstable_mode_per_cm": "613i", "that_mode_mostly_changes": ["O7–H19", "O4–H19"], "free_energy_at_25_C_kJ_per_mol": {"ωB97M-V": 82.4, "PBE0-D3(BJ)": 73.0, "r²SCAN-D4": 63.5, "LC-ωPBE-D3(BJ)": 81.1, "CCSD(T)": 96.9, "ωB97M-V in C-PCM": 82.7}, "energy_without_thermal_terms_by_ωB97M-V_kJ_per_mol": 25.9, "note": "By ωB97M-V, with the thermal terms, it lies under a neighbouring minimum, and so is no barrier from that side.", "centre": "Si2", "centre's_charge": 0.87, "centre's_neighbours": [{"atoms": "Si2–Si3", "group": "SiH₂(O), which leaves", "length_ang": 2.364, "bond_order": 0.91, "charge": 0.71}, {"atoms": "Si2–O1", "group": "OH", "length_ang": 1.837, "bond_order": 0.48, "charge": -0.9, "hydrogen_bonds_accepted": 1, "angle_from_the_leaving_atom": 92}, {"atoms": "Si2–O6", "group": "O(O)", "length_ang": 1.869, "bond_order": 0.45, "charge": -0.55, "hydrogen_bonds_accepted": 1, "angle_from_the_leaving_atom": 93}, {"atoms": "Si2–H11", "group": "H", "length_ang": 1.489, "bond_order": 0.89, "charge": -0.19, "angle_from_the_leaving_atom": 118}, {"atoms": "Si2–H12", "group": "H", "length_ang": 1.492, "bond_order": 0.87, "charge": -0.19, "angle_from_the_leaving_atom": 118}], "other_changing_bonds": [{"atoms": "O1–H18", "length_ang": 1.546, "bond_order": 0.19}, {"atoms": "O4–H19", "length_ang": 1.169, "bond_order": 0.46}, {"atoms": "O7–H18", "length_ang": 1.031, "bond_order": 0.65}, {"atoms": "O7–H19", "length_ang": 1.257, "bond_order": 0.38}]}, {"point": "intermediate 2", "what": "an adduct", "molecules": "Si₂H₈O₄ + 3 H₂O", "free_energy_at_25_C_kJ_per_mol": {"ωB97M-V": 33.1, "PBE0-D3(BJ)": 33.0, "r²SCAN-D4": 29.1, "LC-ωPBE-D3(BJ)": 36.9, "CCSD(T)": 39.5, "ωB97M-V in C-PCM": 30.4}, "energy_without_thermal_terms_by_ωB97M-V_kJ_per_mol": -25.4, "centre": "Si2", "centre's_charge": 0.76, "centre's_neighbours": [{"atoms": "Si2–Si3", "group": "SiH₂(O), which leaves", "length_ang": 2.355, "bond_order": 0.93, "charge": 0.82}, {"atoms": "Si2–O1", "group": "OH₂", "length_ang": 2.444, "bond_order": 0.16, "charge": -0.76, "hydrogen_bonds_accepted": 0, "angle_from_the_leaving_atom": 83}, {"atoms": "Si2–O6", "group": "O(O)", "length_ang": 1.755, "bond_order": 0.57, "charge": -0.53, "hydrogen_bonds_accepted": 1, "angle_from_the_leaving_atom": 104}, {"atoms": "Si2–H11", "group": "H", "length_ang": 1.479, "bond_order": 0.92, "charge": -0.15, "angle_from_the_leaving_atom": 118}, {"atoms": "Si2–H12", "group": "H", "length_ang": 1.479, "bond_order": 0.92, "charge": -0.15, "angle_from_the_leaving_atom": 117}]}, {"point": "saddle 3", "what": "Between the two ends of its descents, Si2–O5 forms, Si3–O6 forms, Si2–Si3 breaks, O5–O6 breaks, H15 moves from O4 to O8 and H21 moves from O8 to O5.", "unstable_mode_per_cm": "490i", "that_mode_mostly_changes": ["O5–O6", "Si3–O6"], "free_energy_at_25_C_kJ_per_mol": {"ωB97M-V": 88.5, "PBE0-D3(BJ)": 75.4, "r²SCAN-D4": 41.7, "LC-ωPBE-D3(BJ)": 110.7, "CCSD(T)": 82.6, "ωB97M-V in C-PCM": 87.9}, "energy_without_thermal_terms_by_ωB97M-V_kJ_per_mol": 39.4, "centre": "Si2", "centre's_charge": 0.91, "centre's_neighbours": [{"atoms": "Si2–Si3", "group": "SiH₂(O)(O), which leaves", "length_ang": 2.446, "bond_order": 0.67, "charge": 0.89}, {"atoms": "Si2–O1", "group": "OH₂", "length_ang": 1.921, "bond_order": 0.38, "charge": -0.72, "hydrogen_bonds_accepted": 0, "angle_from_the_leaving_atom": 96}, {"atoms": "Si2–O5", "group": "OH(O)", "length_ang": 2.975, "bond_order": 0.1, "charge": -0.58, "hydrogen_bonds_accepted": 1, "angle_from_the_leaving_atom": 90}, {"atoms": "Si2–O6", "group": "O(O)(Si)", "length_ang": 1.731, "bond_order": 0.62, "charge": -0.61, "hydrogen_bonds_accepted": 0, "angle_from_the_leaving_atom": 62}, {"atoms": "Si2–H11", "group": "H", "length_ang": 1.482, "bond_order": 0.9, "charge": -0.18, "angle_from_the_leaving_atom": 117}, {"atoms": "Si2–H12", "group": "H", "length_ang": 1.482, "bond_order": 0.9, "charge": -0.18, "angle_from_the_leaving_atom": 129}], "other_changing_bonds": [{"atoms": "Si3–O6", "length_ang": 2.249, "bond_order": 0.25}, {"atoms": "O5–O6", "length_ang": 1.662, "bond_order": 0.72}, {"atoms": "O5–H21", "length_ang": 1.792, "bond_order": 0.09}], "other_imaginary_modes_counted_as_real_per_cm": ["31i"]}, {"point": "the products' complex", "molecules": "Si₂H₆O₃ + 4 H₂O", "free_energy_at_25_C_kJ_per_mol": {"ωB97M-V": -562.3, "PBE0-D3(BJ)": -542.1, "r²SCAN-D4": -559.9, "LC-ωPBE-D3(BJ)": -548.1, "CCSD(T)": -567.7, "ωB97M-V in C-PCM": -568.9}, "energy_without_thermal_terms_by_ωB97M-V_kJ_per_mol": -629.1, "centre": "Si2", "centre's_charge": 1.39, "centre's_neighbours": [{"atoms": "Si2–Si3", "group": "SiH₂(O)(O), which leaves", "length_ang": 3.175, "bond_order": 0, "charge": 1.38}, {"atoms": "Si2–O1", "group": "OH", "length_ang": 1.646, "bond_order": 0.77, "charge": -0.9, "hydrogen_bonds_accepted": 1}, {"atoms": "Si2–O5", "group": "O(Si)", "length_ang": 1.639, "bond_order": 0.72, "charge": -1.02, "hydrogen_bonds_accepted": 0}, {"atoms": "Si2–H11", "group": "H", "length_ang": 1.479, "bond_order": 0.87, "charge": -0.2}, {"atoms": "Si2–H12", "group": "H", "length_ang": 1.476, "bond_order": 0.89, "charge": -0.19}], "imaginary_modes_counted_as_real_per_cm": ["17i"]}], "barrier": {"at_25_C_kJ_per_mol": {"ωB97M-V": 88.5, "PBE0-D3(BJ)": 75.5, "r²SCAN-D4": 67.5, "LC-ωPBE-D3(BJ)": 110.7, "CCSD(T)": 96.9, "ωB97M-V in C-PCM": 87.9}, "range_over_the_methods_kJ_per_mol": 43.2, "that_range_as_percent_of_ωB97M-V's_barrier": 49, "by_ωB97M-V_it_runs": "from the separate reactants to saddle 3", "its_parts_by_ωB97M-V_kJ_per_mol": {"energy_in_a_vacuum": 9.5, "the_continuum": 29.8, "zero_point_energy": 1.6, "thermal_enthalpy": 1.7, "minus_T_times_entropy": 45.9}, "the_same_rise_by_the_structures'_B3LYP-D4_kJ_per_mol": 75.8}, "rates": [{"celsius": 25, "barrier_by_ωB97M-V_kJ_per_mol": 88.5, "log10_of_the_rate_per_second_with_1_mol_per_L_of_etchant": {"ωB97M-V": -2.7, "PBE0-D3(BJ)": -0.4, "r²SCAN-D4": 1.0, "LC-ωPBE-D3(BJ)": -6.6, "CCSD(T)": -4.2, "ωB97M-V in C-PCM": -2.6}, "log10_of_the_dilute_rate_constant_from_the_separate_reactants_by_ωB97M-V_L_per_mol_s": -2.7}, {"celsius": 80, "barrier_by_ωB97M-V_kJ_per_mol": 97.8, "log10_of_the_rate_per_second_with_1_mol_per_L_of_etchant": {"ωB97M-V": -1.6, "PBE0-D3(BJ)": 0.1, "r²SCAN-D4": 1.2, "LC-ωPBE-D3(BJ)": -4.9, "CCSD(T)": -3.2, "ωB97M-V in C-PCM": -1.5}}], "another_path": {"mechanism": "oxidation in several steps", "points": ["the reactants' complex", {"point": "saddle 4", "what": "Between the two ends of its descents, Si3–O6 forms, H17 moves from O6 to O7 and H19 moves from O7 to O8.", "unstable_mode_per_cm": "593i", "that_mode_mostly_changes": ["O8–H19", "O7–H19"], "free_energy_at_25_C_kJ_per_mol": {"ωB97M-V": 68.3, "PBE0-D3(BJ)": 59.7, "r²SCAN-D4": 50.4, "LC-ωPBE-D3(BJ)": 67.9, "CCSD(T)": 83.0, "ωB97M-V in C-PCM": 74.7}, "energy_without_thermal_terms_by_ωB97M-V_kJ_per_mol": 16.8, "note": "By ωB97M-V, with the thermal terms, it lies under a neighbouring minimum, and so is no barrier from that side.", "centre": "Si2", "centre's_charge": 0.74, "centre's_neighbours": [{"atoms": "Si2–Si3", "group": "SiH₂(O)(O), which leaves", "length_ang": 2.354, "bond_order": 0.91, "charge": 0.86}, {"atoms": "Si2–O1", "group": "OH", "length_ang": 1.694, "bond_order": 0.69, "charge": -0.89, "hydrogen_bonds_accepted": 1, "angle_from_the_leaving_atom": 114}, {"atoms": "Si2–H11", "group": "H", "length_ang": 1.492, "bond_order": 0.93, "charge": -0.17, "angle_from_the_leaving_atom": 113}, {"atoms": "Si2–H12", "group": "H", "length_ang": 1.493, "bond_order": 0.91, "charge": -0.17, "angle_from_the_leaving_atom": 111}], "other_changing_bonds": [{"atoms": "Si3–O6", "length_ang": 1.976, "bond_order": 0.38}, {"atoms": "O6–H17", "length_ang": 1.483, "bond_order": 0.21}, {"atoms": "O7–H17", "length_ang": 1.044, "bond_order": 0.62}, {"atoms": "O7–H19", "length_ang": 1.196, "bond_order": 0.43}, {"atoms": "O8–H19", "length_ang": 1.224, "bond_order": 0.41}], "other_imaginary_modes_counted_as_real_per_cm": ["77i"]}, {"point": "intermediate 3", "what": "an intermediate with the bond whole", "molecules": "Si₂H₇O₄⁻ + H₃O⁺ + 2 H₂O", "free_energy_at_25_C_kJ_per_mol": {"ωB97M-V": 78.3, "PBE0-D3(BJ)": 70.9, "r²SCAN-D4": 57.8, "LC-ωPBE-D3(BJ)": 82.9, "CCSD(T)": 88.3, "ωB97M-V in C-PCM": 79.5}, "energy_without_thermal_terms_by_ωB97M-V_kJ_per_mol": 13.9, "centre": "Si2", "centre's_charge": 0.76, "centre's_neighbours": [{"atoms": "Si2–Si3", "group": "SiH₂(O)(O), which leaves", "length_ang": 2.372, "bond_order": 0.87, "charge": 0.89}, {"atoms": "Si2–O1", "group": "OH", "length_ang": 1.697, "bond_order": 0.7, "charge": -0.88, "hydrogen_bonds_accepted": 1, "angle_from_the_leaving_atom": 110}, {"atoms": "Si2–H11", "group": "H", "length_ang": 1.495, "bond_order": 0.91, "charge": -0.17, "angle_from_the_leaving_atom": 108}, {"atoms": "Si2–H12", "group": "H", "length_ang": 1.488, "bond_order": 0.91, "charge": -0.17, "angle_from_the_leaving_atom": 121}]}, {"point": "saddle 5", "what": "Between the two ends of its descents, Si2–O6 forms, Si2–Si3 breaks, O5–O6 breaks and H17 moves from O8 to O5.", "unstable_mode_per_cm": "403i", "that_mode_mostly_changes": ["O5–O6", "Si2–O6"], "free_energy_at_25_C_kJ_per_mol": {"ωB97M-V": 92.2, "PBE0-D3(BJ)": 77.5, "r²SCAN-D4": 45.1, "LC-ωPBE-D3(BJ)": 112.1, "CCSD(T)": 96.5, "ωB97M-V in C-PCM": 91.7}, "energy_without_thermal_terms_by_ωB97M-V_kJ_per_mol": 30.5, "centre": "Si2", "centre's_charge": 0.74, "centre's_neighbours": [{"atoms": "Si2–Si3", "group": "SiH₂(O)(O), which leaves", "length_ang": 2.399, "bond_order": 0.75, "charge": 1.03}, {"atoms": "Si2–O1", "group": "OH", "length_ang": 1.695, "bond_order": 0.69, "charge": -0.88, "hydrogen_bonds_accepted": 1, "angle_from_the_leaving_atom": 123}, {"atoms": "Si2–O6", "group": "O(O)(Si)", "length_ang": 2.603, "bond_order": 0.14, "charge": -0.6, "hydrogen_bonds_accepted": 0, "angle_from_the_leaving_atom": 41}, {"atoms": "Si2–H11", "group": "H", "length_ang": 1.497, "bond_order": 0.89, "charge": -0.19, "angle_from_the_leaving_atom": 105}, {"atoms": "Si2–H12", "group": "H", "length_ang": 1.496, "bond_order": 0.9, "charge": -0.18, "angle_from_the_leaving_atom": 107}], "other_changing_bonds": [{"atoms": "O5–O6", "length_ang": 1.601, "bond_order": 0.82}, {"atoms": "O5–H17", "length_ang": 1.531, "bond_order": 0.18}, {"atoms": "O8–H17", "length_ang": 1.03, "bond_order": 0.65}]}, "the products' complex"], "barrier_at_25_C_kJ_per_mol": {"ωB97M-V": 92.2, "PBE0-D3(BJ)": 77.5, "r²SCAN-D4": 57.8, "LC-ωPBE-D3(BJ)": 112.1, "CCSD(T)": 96.5, "ωB97M-V in C-PCM": 91.7}}, "net_reaction": {"about": "That bond's reaction with the neutral reagent, between separate molecules in the continuum with no explicit water, each at 1 mol/L but for water, which is pure. The path's own products may differ from these, as by taking up water. Against eight measured equilibria, ωB97M-V's net reactions are 28 kJ/mol (109%) too favourable for the four in which HF replaces a borate's OH, and 6 (47%) off on average for the rest.", "smiles": "OO + O[SiH2][SiH2]O >> O + O[SiH2]O[SiH2]O", "free_energy_at_25_C_kJ_per_mol": {"ωB97M-V": -570.7, "PBE0-D3(BJ)": -543.8, "r²SCAN-D4": -560.0, "LC-ωPBE-D3(BJ)": -557.8, "CCSD(T)": -580.9, "ωB97M-V in C-PCM": -573.0}, "energy_without_thermal_terms_by_ωB97M-V_kJ_per_mol": -589.8}, "other_saddles_or_held_points": {"about": "These are the structures' own B3LYP-D4 energies, with no thermal terms, above the reactants' complex. None is on the paths above.", "list": [{"between": ["the reactants' complex", "an adduct"], "is_a_saddle": true, "energy_kJ_per_mol": 76.0, "changing_bonds_ang": ["Si–O 1.99", "O–H 1.48", "O–H 1.22", "O–H 1.04", "O–H 1.20"]}, {"between": ["an intermediate with the bond whole", "a side reaction's product"], "is_a_saddle": true, "energy_kJ_per_mol": 78.1, "changing_bonds_ang": ["O–H 1.20", "Si–O 1.84", "O–H 1.02", "O–H 1.22", "O–H 1.57"]}, {"between": ["the products' complex", "an intermediate with the bond whole"], "is_a_saddle": true, "energy_kJ_per_mol": 80.8, "changing_bonds_ang": ["Si–Si 2.44", "Si–O 2.54", "O–O 1.62"]}, {"between": ["intermediate 1", "a side reaction's product"], "is_a_saddle": true, "energy_kJ_per_mol": 81.3, "changing_bonds_ang": ["O–Si 1.84", "O–H 1.55", "O–H 1.16", "O–H 1.03", "O–H 1.27"]}, {"between": ["the reactants' complex", "an intermediate with the bond whole"], "is_a_saddle": true, "energy_kJ_per_mol": 84.1, "changing_bonds_ang": ["O–H 1.17", "Si–O 1.95", "O–H 1.55", "O–H 1.25", "O–H 1.03"]}, {"between": ["intermediate 2", "an intermediate with the bond whole"], "is_a_saddle": true, "energy_kJ_per_mol": 84.9, "changing_bonds_ang": ["Si–O 2.41", "Si–O 2.02"]}, {"between": ["intermediate 1", "an intermediate with the bond whole"], "is_a_saddle": true, "energy_kJ_per_mol": 85.9, "changing_bonds_ang": ["Si–O 2.01", "Si–O 2.43"]}, {"between": ["intermediate 1", "an adduct"], "is_a_saddle": true, "energy_kJ_per_mol": 86.0, "changing_bonds_ang": ["O–H 1.24", "O–H 1.17"]}, {"between": ["the reactants' complex", "intermediate 2"], "is_a_saddle": true, "energy_kJ_per_mol": 93.0, "changing_bonds_ang": ["O–H 1.52", "Si–O 1.91", "O–H 1.52", "O–H 1.19", "O–H 1.03", "O–H 1.23", "O–H 1.03"]}, {"between": ["an intermediate with the bond whole", "an intermediate with the bond whole"], "is_a_saddle": true, "energy_kJ_per_mol": 99.7, "changing_bonds_ang": ["O–H 1.14", "O–H 1.29"]}]}, "starts_in_the_search": 8280, "series": ["SiH₂(OH) bound to a substituted Si, in which what changes is the group that leaves", "SiH₂(OH)–SiH₂OH with each etchant"], "structures_ang": {"the separate cluster": ["O 0.184 1.760 1.407", "Si 0.447 0.121 1.236", "Si -0.037 -0.640 -0.936", "O -1.644 -0.289 -1.219", "H 0.622 2.364 0.788", "H -0.447 -0.508 2.238", "H 1.857 -0.229 1.565", "H 0.211 -2.105 -1.042", "H 0.825 0.032 -1.949", "H -2.019 -0.505 -2.087"], "the reactants' complex": ["O -1.396 -0.820 1.068", "Si -2.029 -0.999 -0.467", "Si -0.296 -0.927 -2.071", "O 0.788 0.290 -1.698", "O 2.322 -0.257 0.472", "O 2.331 0.731 1.520", "O 0.937 -2.199 1.643", "O -0.354 2.698 -0.975", "O -0.239 1.575 1.468", "H -1.007 0.074 1.275", "H -3.033 0.069 -0.727", "H -2.721 -2.313 -0.477", "H 0.417 -2.233 -2.131", "H -0.820 -0.608 -3.423", "H 1.358 0.147 -0.895", "H 1.877 -1.047 0.906", "H 1.397 1.079 1.515", "H 0.949 -3.045 1.169", "H 0.041 -1.821 1.478", "H 0.107 1.916 -1.362", "H 0.251 3.443 -1.110", "H -0.332 2.107 0.631", "H -0.549 2.141 2.191"], "saddle 1": ["O 2.121 -1.158 1.082", "Si 1.297 -0.906 -0.511", "Si -0.851 -1.235 0.416", "O -1.109 0.108 1.499", "O -0.190 -1.450 -2.779", "O 0.583 -0.381 -2.172", "O 0.988 0.297 2.987", "O -1.671 2.197 0.406", "O -1.002 1.780 -2.079", "H 1.371 1.188 3.014", "H 1.960 -2.072 -1.165", "H 1.818 0.494 -0.537", "H -2.044 -1.138 -0.459", "H -0.998 -2.435 1.285", "H -1.375 1.130 1.002", "H 0.484 -1.938 -3.284", "H -1.786 1.590 -2.616", "H 1.551 -0.222 2.339", "H -0.340 0.267 2.158", "H -1.126 2.920 0.758", "H -1.413 2.086 -0.571", "H 2.163 -2.083 1.369", "H -0.431 0.961 -2.141"], "intermediate 1": ["O 2.220 -1.003 0.913", "Si 1.253 -0.881 -0.615", "Si -0.796 -1.202 0.519", "O -0.947 0.160 1.629", "O -0.435 -1.639 -2.652", "O 0.376 -0.510 -2.230", "O 1.216 0.407 2.898", "O -1.603 2.260 0.451", "O -1.255 1.631 -2.116", "H 1.748 -0.086 2.199", "H 1.886 -2.084 -1.232", "H 1.728 0.524 -0.786", "H -2.075 -1.105 -0.222", "H -0.857 -2.372 1.435", "H -1.224 1.080 1.169", "H 0.200 -2.183 -3.152", "H -2.099 1.377 -2.520", "H 1.557 1.316 2.904", "H -0.102 0.338 2.225", "H -0.995 2.985 0.666", "H -1.475 2.076 -0.527", "H 2.356 -1.910 1.228", "H -0.676 0.822 -2.185"], "saddle 2": ["O 2.230 -0.926 0.929", "Si 1.311 -0.819 -0.657", "Si -0.752 -1.250 0.415", "O -0.958 0.017 1.594", "O -0.202 -1.632 -2.793", "O 0.486 -0.450 -2.294", "O 1.095 0.367 2.820", "O -1.665 2.200 0.446", "O -1.264 1.618 -2.158", "H 1.122 -0.117 3.662", "H 2.044 -1.973 -1.248", "H 1.746 0.602 -0.780", "H -1.998 -1.168 -0.388", "H -0.798 -2.486 1.239", "H -1.249 0.918 1.186", "H -1.129 -1.337 -2.836", "H -0.913 2.339 -2.703", "H 1.682 -0.152 2.150", "H -0.023 0.216 2.267", "H -1.081 2.930 0.706", "H -1.495 2.057 -0.527", "H 2.413 -1.835 1.216", "H -0.603 0.880 -2.244"], "intermediate 2": ["O 2.326 -1.087 1.218", "Si 1.105 -0.762 -0.875", "Si -0.767 -1.284 0.454", "O -1.072 -0.049 1.535", "O -0.213 -1.516 -2.998", "O 0.420 -0.336 -2.434", "O 1.119 0.450 3.130", "O -1.565 2.288 0.349", "O -1.461 1.707 -2.316", "H 1.027 0.052 4.009", "H 2.031 -1.861 -1.225", "H 1.722 0.564 -0.655", "H -1.966 -1.499 -0.403", "H -0.546 -2.500 1.275", "H -1.266 0.845 1.126", "H -1.157 -1.273 -2.988", "H -1.194 2.443 -2.887", "H 1.991 -0.561 1.988", "H 0.246 0.314 2.690", "H -0.856 2.919 0.548", "H -1.505 2.132 -0.629", "H 2.349 -2.006 1.527", "H -0.766 1.021 -2.437"], "saddle 3": ["O 1.263 -0.254 -1.707", "Si -0.366 0.437 -0.957", "Si 0.297 0.190 1.384", "O -0.686 -0.850 2.230", "O -3.038 1.415 -0.092", "O -1.462 1.015 0.251", "O 1.877 -2.700 -0.947", "O -3.381 -0.251 2.094", "O 3.356 1.295 -1.328", "H 1.222 -3.350 -1.250", "H -1.118 -0.691 -1.556", "H -0.228 1.622 -1.836", "H 1.620 -0.508 1.414", "H 0.501 1.478 2.100", "H -1.657 -0.659 2.192", "H -3.009 2.350 0.174", "H 2.076 0.327 -1.579", "H 3.350 1.655 -0.426", "H 1.853 -2.759 0.022", "H -3.946 -0.997 1.842", "H -3.379 0.348 1.308", "H 1.511 -1.190 -1.427", "H 3.344 2.076 -1.905"], "the products' complex": ["O -0.883 0.454 1.626", "Si 0.551 1.200 1.938", "Si 2.348 -0.532 -0.025", "O 1.409 -0.522 -1.376", "O 1.785 0.514 1.106", "O 0.230 1.916 -2.024", "O -0.896 -2.329 1.452", "O -1.944 0.875 -0.790", "O -0.956 -1.711 -1.250", "H -1.335 0.645 0.755", "H 0.480 2.627 1.556", "H 0.808 1.022 3.381", "H 3.688 -0.069 -0.431", "H 2.381 -1.891 0.561", "H 0.535 -1.022 -1.353", "H 0.746 1.086 -1.901", "H 0.180 2.045 -2.984", "H -1.700 -2.706 1.840", "H -0.941 -1.366 1.651", "H -2.774 1.360 -0.908", "H -1.251 1.364 -1.307", "H -0.977 -2.071 -0.331", "H -1.485 -0.887 -1.185"], "saddle 4": ["O 0.438 -1.114 -1.489", "Si 0.690 0.562 -1.497", "Si -1.141 1.799 -0.688", "O -0.423 3.370 -1.056", "O -2.284 -0.813 -1.205", "O -2.083 0.151 -0.135", "O -1.247 -1.265 1.784", "O 0.842 -2.151 0.951", "O 2.819 -0.652 1.944", "H -0.522 -1.305 -1.571", "H 1.922 0.764 -0.679", "H 1.057 0.973 -2.885", "H -2.263 2.006 -1.647", "H -1.310 2.030 0.780", "H 0.289 3.636 -0.455", "H -2.936 -0.375 -1.782", "H -1.598 -0.660 1.009", "H -1.101 -0.685 2.550", "H -0.195 -1.705 1.422", "H 1.606 -1.634 1.340", "H 0.789 -1.864 -0.004", "H 2.976 0.039 1.279", "H 3.673 -1.104 2.037"], "intermediate 3": ["O -0.410 1.452 -2.206", "Si -1.717 0.736 -1.393", "Si -1.101 -1.408 -0.587", "O 0.514 -1.930 -0.325", "O -0.776 -1.507 2.214", "O -1.027 -0.576 1.109", "O 1.237 2.634 -0.357", "O 2.523 -0.919 1.140", "O 0.880 0.992 1.603", "H 0.086 0.897 -2.828", "H -2.842 0.568 -2.364", "H -2.110 1.819 -0.452", "H -1.082 -1.941 -2.047", "H -2.204 -2.293 -0.104", "H 0.862 -2.420 -1.084", "H -1.611 -1.448 2.709", "H 1.816 -1.385 0.616", "H 0.907 3.531 -0.191", "H 0.685 2.282 -1.098", "H 2.695 -1.485 1.909", "H 1.639 0.311 1.507", "H 0.032 0.414 1.378", "H 1.004 1.676 0.852"], "saddle 5": ["O -1.091 1.757 -1.543", "Si -1.273 0.111 -1.902", "Si -1.291 -1.609 -0.231", "O 0.103 -2.417 0.345", "O -0.659 -0.264 2.237", "O -0.965 -0.142 0.670", "O 0.934 2.673 0.062", "O 1.571 0.884 1.790", "O 2.466 -1.119 0.479", "H -1.194 2.380 -2.280", "H -0.155 -0.267 -2.823", "H -2.527 -0.029 -2.705", "H -1.446 -2.515 -1.484", "H -2.537 -2.032 0.479", "H 0.242 -3.285 -0.064", "H -1.347 0.330 2.584", "H 0.675 0.473 2.088", "H 0.182 2.352 -0.498", "H 0.620 3.493 0.474", "H 1.327 1.621 1.115", "H 2.015 0.126 1.248", "H 2.737 -0.895 -0.425", "H 1.614 -1.625 0.384"]}, "run_times": ["search by a learned potential (OrbMol-v2) plus a model of solvation, 3 runs (11 to 23 atoms): 68 to 1,067 s each on 16 vCPUs (AMD EPYC).", "convergence of saddles, with the descents to their ends, by B3LYP-D4 in C-PCM water, in PySCF, 13 runs (23 atoms): 151 to 1,063 s each on 8 vCPUs (AMD EPYC).", "relaxation of the lowest candidates by B3LYP-D4 in C-PCM water, in PySCF, 6 runs (23 atoms): 36 to 440 s each on 8 vCPUs (AMD EPYC).", "vibrations by B3LYP-D4 in C-PCM water, in PySCF, 10 runs (23 atoms): 355 to 608 s each on 16 vCPUs (AMD EPYC, Intel Xeon).", "def2-TZVPD single points in PySCF, in four functionals in SMD water, and in ωB97M-V also in C-PCM and a vacuum, 21 runs (3 to 23 atoms): 18 to 865 s each on 4 vCPUs (AMD EPYC, Intel Xeon).", "search by a learned potential (OrbMol-v2) plus a model of solvation, 3 runs (3 to 10 atoms): 10 to 201 s each on 4 vCPUs (AMD EPYC, Intel Xeon).", "relaxation of the lowest candidates by B3LYP-D4 in C-PCM water, in PySCF, 5 runs (3 to 13 atoms): 17 to 130 s each on 4 vCPUs (AMD EPYC).", "vibrations by B3LYP-D4 in C-PCM water, in PySCF, 5 runs (3 to 13 atoms): 7 to 207 s each on 4 vCPUs (AMD EPYC, Intel Xeon)."]}